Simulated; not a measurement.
{"formula": "C4H16N2O8S2Zn", "space_group": "C2/m", "property": "band gap", "method": {"name": "HSE06, without phonons or spin–orbit coupling, but for the values that name the coupling", "program": "dft"}, "notes": ["Coordinates of k are in the reciprocal axes of the conventional cell."], "values": {"band_gap_eV": 6.83, "gap_type": "indirect", "valence_top_at": "zone-boundary point k = (0, 0, 0.5)", "conduction_bottom_at": "Γ", "least_direct_gap_eV": 6.86, "least_direct_gap_at": "Γ", "band_gap_with_spin_orbit_eV": 6.83}, "structure": {"cell": {"a": 17.098, "b": 9.171, "c": 8.833, "beta": 119.75}, "sites": [["N", "4i", 0.1521, 0, 0.4296], ["N", "4i", 0.3242, 0, 0.0903], ["H", "4i", 0.1037, 0, 0.3005], ["H", "4i", 0.2141, 0, 0.437], ["H", "4i", 0.26, 0, -0.0183], ["H", "4i", 0.3714, 0, 0.0509], ["H", "8j", 0.0847, 0.1351, 0.52], ["H", "8j", 0.0995, 0.3692, 0.6905], ["H", "8j", 0.1494, 0.2283, 0.4418], ["H", "8j", 0.1692, 0.2714, 0.885], ["H", "8j", 0.2044, 0.1362, 0.6472], ["H", "8j", 0.2189, 0.3649, 0.7752], ["Zn", "4g", 0, 0.2562, 0], ["C", "8j", 0.1471, 0.1352, 0.5156], ["C", "8j", 0.1653, 0.3661, 0.8076], ["O", "4i", 0.1357, 0, 0.1051], ["O", "4i", 0.1439, 0, 0.8377], ["O", "4i", 0.3343, 0, 0.5733], ["O", "4i", 0.4947, 0, 0.783], ["O", "8j", 0.0245, 0.1315, 0.8481], ["O", "8j", 0.1091, 0.3677, 0.1544], ["S", "4i", 0.0852, 0, 0.9147], ["S", "4i", 0.4035, 0, 0.757]], "relaxed_in": "r²SCAN+rVV10", "starting_structure": "a measured one from the Crystallography Open Database"}, "ground_state": {"method": "r²SCAN+rVV10", "program": "dft", "energy_above_hull_meV_per_atom": 139, "band_gap_eV": 5.5, "magnetic_order": "none"}, "notes_on_the_results": {"notes": ["Spin–orbit coupling doesn't change the gap in r²SCAN on this structure, and so is taken not to change HSE06's.", "The remaining notes are on the crystal's structure and ground state.", "Its volume ends 6% smaller than in the measured structure from which it began. The calculation leaves out thermal and zero-point expansion."], "on_the_method": {"known_error": "In our tests on 19 crystals other than halides to which it gave over 6 eV, HSE06 missed the measured gap, mostly an edge of absorption, by 0.65 eV on average, and was usually too narrow."}}, "run_times": {"this_property": ["HSE06 single point with band energies (66 atoms, 12 k-points, bands at 5 k-points): 1.8 min on 16 vCPUs (Intel Xeon).", "r²SCAN single point, 2 runs (66 atoms): 8 s (16 k-points) and 17 s (72 k-points) on 16 vCPUs (AMD EPYC).", "r²SCAN single point with band energies, 2 runs (66 atoms, 16 k-points): 14 s (bands at 26 k-points) and 23 s (bands at 65 k-points) on 16 vCPUs (AMD EPYC).", "r²SCAN+SOC single point with band energies (66 atoms, 16 k-points, with a search for the band edges over many further k-points): 48 s on 16 vCPUs (AMD EPYC).", "Together these used 58 vCPU-minutes.", "Of these, the runs added for a study of the band edges with spin–orbit coupling (methods run: r²SCAN, r²SCAN+SOC) used 29 vCPU-minutes.", "A calculation may also rest on runs that weren't added for it."]}}